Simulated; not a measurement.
{"title": "Infrared bands before and after a step. First ligand exchange, on hydroxylated monoclinic HfO₂(-111), with 2.3 terminal OH and 2.3 bridging OH per nm²: TaCl₅ binds at O–H and loses Cl as HCl", "sort": "first ligand exchange", "process": "Steps of this sort occur in a precursor's half-cycle of atomic layer deposition. These molecules and this surface are one of many combinations that were calculated for comparison, and need not be a working process.", "equation": "O–H* + TaCl₅ → O–TaCl₄* + HCl", "notation": "A star marks what is bound to the surface.", "surface": "hydroxylated monoclinic HfO₂(-111), with 2.3 terminal OH and 2.3 bridging OH per nm²", "molecules": ["TaCl₅, tantalum pentachloride", "HCl, hydrogen chloride"], "series": [{"series": "on several surfaces: TaCl₅ binds at X–H and loses Cl as HCl", "what_changes": "the surface", "here": "hydroxylated monoclinic HfO₂(-111), with 2.3 terminal OH and 2.3 bridging OH per nm²"}, {"series": "on hydroxylated monoclinic HfO₂(-111), with 2.3 terminal OH and 2.3 bridging OH per nm²: MCl₅ binds at O–H and loses Cl as HCl", "what_changes": "the central atom M", "here": "Ta"}, {"series": "on hydroxylated monoclinic HfO₂(-111), with 2.3 terminal OH and 2.3 bridging OH per nm²: TaL₅ binds at O–H and loses L as HL", "what_changes": "the ligand L", "here": "Cl"}], "method": {"structures": "The slab was cut from the bulk crystal, with 3 trilayers, of which the lowest is held. Water was split on it, at places that were sought with the learned potential PET-MAD and ranked in r²SCAN+rVV10. Its back has the same ending, which is held too. The cell has r²SCAN+rVV10's own lattice constants. A terminal OH can lean over to bridge two Hf at almost no change of energy, so an adsorbate can move it. On the like face of ZrO₂ every OH is bridging. A learned potential (or in a few steps a rule) proposed the step's product, and r²SCAN+rVV10 in our DFT code relaxed it and the surface before the step. Lower forms may exist. The periodic cell is 11.87 by 12.09 Å at 114°, with about 10 Å of vacuum along z. For this record each method relaxed all but the 45 held atoms again, in that same cell, by our quasi-Newton optimiser on VASP's forces, to 0.015 eV/Å unless a doubt says otherwise.", "dft": "Plane-wave PAW DFT in VASP 6.6.1, with a cutoff of 520 eV, the Γ point alone, Gaussian smearing of 0.01 eV, a dipole correction, and no spin unless a note says so. A value is r²SCAN+rVV10's unless it names another method.", "vibrations": "Each method's force constants are from central differences of its forces, at ±0.03 Å, or ±0.015 Å for an H on C, N, O, F or another H. Only the atoms whose positions are listed move: the added and the reacting groups, some other groups whose bond to H the step stretches, shortens or turns, and some of the atoms that hold them. The others are held in place, and atoms that a translation of the slab relates share their constants.", "bands": "A band gathers nearby modes with one assignment, and gives their summed intensity and their mean wavenumber, weighted by the intensities of r²SCAN+rVV10's modes. Another method's modes, and those with every moving H replaced by D, are matched by overlap, and left out where that is poor. Modes under 300 cm⁻¹ aren't given, nor the slab's own, nor most that are dark because like groups move out of phase. A band's coupling is the kinetic energy that the held neighbours would have as free masses, as a share of its own. It's stated from 4%, where the band is less sure, and the band is left out from 8%, or from 30% for a ligand's own motion. Some that are given still lie among the slab's own phonons, and would mix with them.", "assignments": "Our code makes the assignments, by each bond's share of the potential energy and the bends' kinetic energies. Shares are rough for bends, and for bonds in a ring or a bridge, so a name with a share under half is unsure too. “On” lists a group's bonded neighbours, and a dash says nothing of a bond's order. Symmetric and antisymmetric compare a bridge's bonds to like atoms, and otherwise the like bonds of the atom that is named first. A group is called hydrogen-bonded if its H points towards a C, N, O or F within 2.2 Å, and weakly so within 2.6 Å. Those limits are 2.3 and 2.9 Å for a heavier chalcogen or halogen, and 1.8 and 2.05 Å for a hydride. A force constant is the Cartesian one between the bond's two atoms, along the bond, and not a valence one.", "intensities": "An intensity is the usual double-harmonic one, per mole of cells, for only the named directions of the field. The normal one is from the slope of the whole cell's dipole, so it includes the slab's screening, and is that for a field in the vacuum. That slope is found from the forces in fields of ±0.1 V/Å in PBEsol, and otherwise from the displacements. The in-plane one sums both directions, from PBEsol's Born charges by perturbation theory, with no dipole correction. These are rough on so few k-points, and what their sum misses zero by is taken off the slab's own heavy atoms. ", "anharmonicity": "“With anharmonicity” is an estimate for stretches of H, which takes each bond as a Morse oscillator whose exponent is from DFT's forces at ±0.06 Å, with one exponent for all of a carbon's H. It's rough for hydrogen-bonded groups."}, "known_errors": ["Against 27 measured bands of groups on oxides and nitrides, mostly as powders or films, r²SCAN+rVV10's wavenumbers (with anharmonicity for stretches of H, and otherwise harmonic) are a median 1.5% off, or 27 cm⁻¹, with 11 too high. 25 are within 6%, and the worst is 9% off. Of 24 differences of 20 cm⁻¹ or more between like bands, 19 have the right sign, and their median error is 60%. 2 more measured bands couldn't be matched with a calculated one. 1 hadn't finished, and couldn't turn the verdict. That missed our marks, which were a median of 2.5%, nine in ten within 6%, four signs in five, and differences to 50%.", "Intensities weren't checked on surfaces. In 21 measured bands of 8 small gases, r²SCAN+rVV10's are a median 18% off, and lie between 0.7 and 1.6 times the measured ones, which are themselves unsure by 10 to 20%.", "The former's intensities of over 10 km/mol changed by a median of under 1% (at most 87%).", "The former's intensities of over 10 km/mol changed by a median 3% (at most 25%).", "Wavenumbers are unscaled, and are for this one structure at rest, with its periodic images moving in phase. Overtones, Fermi resonances, line widths, temperature, other conformers and sites, and coupling to groups that are held are all left out."], "before_the_step": {"moving_atoms": "HfH₄O₅", "modes_given": "13 of 30", "bands": [{"assignment": "O–H stretch of OH on Hf", "at": "O121", "modes": 1, "harmonic_per_cm": {"r²SCAN+rVV10": 3809, "rev-vdW-DF2": 3684, "PBEsol": 3704}, "with_anharmonicity_per_cm": 3623, "harmonic_with_D_per_cm": 2772, "bond_Å": {"r²SCAN+rVV10": 0.961, "rev-vdW-DF2": 0.972, "PBEsol": 0.972}, "force_constant_eV_per_Å2": 49.7}, {"assignment": "O–H stretch of hydrogen-bonded OH on two Hf", "at": "O115 O116 O117", "modes": 3, "harmonic_per_cm": {"r²SCAN+rVV10": 3109, "rev-vdW-DF2": 2946, "PBEsol": 2681}, "range_per_cm": [3109, 3114], "with_anharmonicity_per_cm": 2809, "harmonic_with_D_per_cm": 2268, "bond_Å": {"r²SCAN+rVV10": 0.997, "rev-vdW-DF2": 1.012, "PBEsol": 1.03}, "force_constant_eV_per_Å2": 34.0, "hydrogen_bond": "1.73 Å from H to O"}, {"assignment": "bend of OH on two Hf", "at": "O115 O116 O117", "modes": 3, "harmonic_per_cm": {"r²SCAN+rVV10": 1082, "rev-vdW-DF2": 1073, "PBEsol": 1136}, "range_per_cm": [1080, 1089], "harmonic_with_D_per_cm": 784}, {"assignment": "bend of OH on two Hf", "at": "O115 O116 O117", "modes": 3, "harmonic_per_cm": {"r²SCAN+rVV10": 933, "rev-vdW-DF2": 936, "PBEsol": 1012}, "range_per_cm": [923, 944], "harmonic_with_D_per_cm": 677}, {"assignment": "bend of OH on Hf", "at": "O121", "share_percent": 79, "modes": 1, "harmonic_per_cm": {"r²SCAN+rVV10": 693, "rev-vdW-DF2": 682, "PBEsol": 689}}, {"assignment": "torsion of OH on Hf", "at": "O121", "share_percent": 63, "mixed_with": "motion of the slab's own bonds (24%)", "coupling_percent": 5, "modes": 1, "harmonic_per_cm": {"r²SCAN+rVV10": 552, "rev-vdW-DF2": 544, "PBEsol": 553}}, {"assignment": "Hf–O stretch of OH on Hf", "at": "O121", "coupling_percent": 5, "modes": 1, "harmonic_per_cm": {"r²SCAN+rVV10": 540, "rev-vdW-DF2": 517, "PBEsol": 513}, "bond_Å": {"r²SCAN+rVV10": 2.037, "rev-vdW-DF2": 2.05, "PBEsol": 2.049}, "force_constant_eV_per_Å2": 12.6}], "strongest_left_out_for_their_coupling": ["antisymmetric Hf–O stretch of OH on two Hf", "symmetric Hf–O stretch of OH on two Hf", "Hf–O stretch of OH on two Hf"]}, "after_the_step": {"moving_atoms": "Hf₃TaH₃O₅Cl₄", "modes_given": "15 of 48", "bands": [{"assignment": "O–H stretch of hydrogen-bonded OH on two Hf", "at": "O115", "modes": 1, "harmonic_per_cm": {"r²SCAN+rVV10": 3390, "rev-vdW-DF2": 3264, "PBEsol": 3175}, "with_anharmonicity_per_cm": 3130, "harmonic_with_D_per_cm": 2470, "bond_Å": {"r²SCAN+rVV10": 0.979, "rev-vdW-DF2": 0.991, "PBEsol": 0.998}, "force_constant_eV_per_Å2": 39.3, "hydrogen_bond": "2.00 Å from H to Cl"}, {"assignment": "O–H stretch of hydrogen-bonded OH on two Hf", "at": "O116", "modes": 1, "harmonic_per_cm": {"r²SCAN+rVV10": 3326, "rev-vdW-DF2": 3133, "PBEsol": 2829}, "with_anharmonicity_per_cm": 3069, "harmonic_with_D_per_cm": 2423, "bond_Å": {"r²SCAN+rVV10": 0.986, "rev-vdW-DF2": 1.001, "PBEsol": 1.02}, "force_constant_eV_per_Å2": 38.2, "hydrogen_bond": "1.83 Å from H to O"}, {"assignment": "O–H stretch of hydrogen-bonded OH on two Hf", "at": "O117", "modes": 1, "harmonic_per_cm": {"r²SCAN+rVV10": 3062, "rev-vdW-DF2": 2891, "PBEsol": 2584}, "with_anharmonicity_per_cm": 2751, "harmonic_with_D_per_cm": 2234, "bond_Å": {"r²SCAN+rVV10": 1.0, "rev-vdW-DF2": 1.015, "PBEsol": 1.036}, "force_constant_eV_per_Å2": 32.9, "hydrogen_bond": "1.71 Å from H to O"}, {"assignment": "bend of OH on two Hf", "at": "O117", "modes": 1, "harmonic_per_cm": {"r²SCAN+rVV10": 1091, "rev-vdW-DF2": 1079, "PBEsol": 1144}, "harmonic_with_D_per_cm": 790, "normal_intensity_km_per_mol": {"r²SCAN+rVV10": 1.3, "rev-vdW-DF2": 0.9, "PBEsol": 0.5}}, {"assignment": "bend of OH on two Hf", "at": "O116", "modes": 1, "harmonic_per_cm": {"r²SCAN+rVV10": 1021, "rev-vdW-DF2": 1018, "PBEsol": 1093}, "harmonic_with_D_per_cm": 748}, {"assignment": "bend of OH on two Hf", "at": "O117", "modes": 1, "harmonic_per_cm": {"r²SCAN+rVV10": 933, "rev-vdW-DF2": 937, "PBEsol": 1025}, "harmonic_with_D_per_cm": 675}, {"assignment": "bend of OH on two Hf", "at": "O115", "modes": 1, "harmonic_per_cm": {"r²SCAN+rVV10": 878, "rev-vdW-DF2": 861, "PBEsol": 888}, "harmonic_with_D_per_cm": 647, "normal_intensity_km_per_mol": {"r²SCAN+rVV10": 1.8, "rev-vdW-DF2": 1.0, "PBEsol": 0.8}}, {"assignment": "Ta–O stretch of O on Hf and Ta", "at": "O121", "modes": 1, "harmonic_per_cm": {"r²SCAN+rVV10": 808, "rev-vdW-DF2": 781, "PBEsol": 792}, "harmonic_with_D_per_cm": 809, "bond_Å": {"r²SCAN+rVV10": 1.815, "rev-vdW-DF2": 1.826, "PBEsol": 1.82}, "force_constant_eV_per_Å2": 30.3}, {"assignment": "bend of OH on two Hf", "at": "O116", "coupling_percent": 5, "modes": 1, "harmonic_per_cm": {"r²SCAN+rVV10": 765, "rev-vdW-DF2": 791, "PBEsol": 911}, "harmonic_with_D_per_cm": 564}, {"assignment": "bend of OH on two Hf", "at": "O115", "share_percent": 50, "mixed_with": "symmetric Hf–O stretch of OH on two Hf (41%)", "coupling_percent": 4, "modes": 1, "harmonic_per_cm": {"r²SCAN+rVV10": 560, "rev-vdW-DF2": 549, "PBEsol": 599}, "normal_intensity_km_per_mol": {"r²SCAN+rVV10": 0.8, "rev-vdW-DF2": 0.5, "PBEsol": 0.0}}, {"assignment": "Hf–O stretch of O on Hf and Ta", "at": "O121", "share_percent": 46, "mixed_with": "antisymmetric Hf–O stretch of O on three Hf and Ta (37%)", "modes": 1, "harmonic_per_cm": {"r²SCAN+rVV10": 551, "rev-vdW-DF2": 531, "PBEsol": 538}, "harmonic_with_D_per_cm": 551, "bond_Å": {"r²SCAN+rVV10": 2.11, "rev-vdW-DF2": 2.12, "PBEsol": 2.103}, "force_constant_eV_per_Å2": 5.7}, {"assignment": "Hf–O stretch of OH on two Hf", "at": "O115 O116", "share_percent": 70, "mixed_with": "bend of OH on two Hf (21%)", "coupling_percent": 7, "modes": 2, "harmonic_per_cm": {"r²SCAN+rVV10": 512, "rev-vdW-DF2": 500, "PBEsol": 512}, "bond_Å": {"r²SCAN+rVV10": 2.096, "rev-vdW-DF2": 2.103, "PBEsol": 2.092}, "force_constant_eV_per_Å2": 7.3}, {"assignment": "Ta–Cl stretch of Cl on Ta", "at": "Cl130", "modes": 1, "harmonic_per_cm": {"r²SCAN+rVV10": 373, "rev-vdW-DF2": 364, "PBEsol": 368}, "harmonic_with_D_per_cm": 376, "bond_Å": {"r²SCAN+rVV10": 2.326, "rev-vdW-DF2": 2.332, "PBEsol": 2.323}, "force_constant_eV_per_Å2": 11.8}, {"assignment": "Ta–Cl stretch of Cl on Hf and Ta", "at": "Cl129", "share_percent": 48, "mixed_with": "Ta–Cl stretch of Cl on Ta (44%)", "coupling_percent": 8, "modes": 1, "harmonic_per_cm": {"r²SCAN+rVV10": 317, "rev-vdW-DF2": 309, "PBEsol": 311}, "harmonic_with_D_per_cm": 316, "bond_Å": {"r²SCAN+rVV10": 2.438, "rev-vdW-DF2": 2.437, "PBEsol": 2.429}, "force_constant_eV_per_Å2": 6.5}], "strongest_left_out_for_their_coupling": ["antisymmetric Hf–O stretch of OH on two Hf", "antisymmetric Hf–O stretch of O on three Hf and Ta", "Hf–O stretch of OH on two Hf", "symmetric Hf–O stretch of OH on two Hf"]}, "difference_spectrum": {"about": "r²SCAN+rVV10's harmonic spectrum of the moving groups alone, after the step less before, for a field along the normal, with Gaussian lines 20 cm⁻¹ wide at half height. These are its largest peaks above 1150 cm⁻¹ that come from the bands given, each as the km/mol of one line of the same height. A band that only shifts makes a loss beside a gain, though one of the two can be too low or too weak to be listed. Gases aren't included. Nor are any groups that were held, whose intensities can change by as much or more, as an adsorbate screens or turns them.", "peaks": [{"per_cm": 3809, "mostly": "O–H stretch of OH on Hf"}, {"per_cm": 3390, "mostly": "O–H stretch of hydrogen-bonded OH on two Hf"}, {"per_cm": 3326, "mostly": "O–H stretch of hydrogen-bonded OH on two Hf"}, {"per_cm": 3109, "mostly": "O–H stretch of hydrogen-bonded OH on two Hf"}, {"per_cm": 3062, "mostly": "O–H stretch of hydrogen-bonded OH on two Hf"}], "held_groups": "By PBEsol's forces in fields of ±0.1 V/Å, and with each bond as a local mode, the held bonds' stretches' summed normal intensity goes from 20 to 19 km/mol for 2 O–H."}, "run_times": ["r²SCAN+rVV10 relaxation in VASP, after a rough warm-up in PBEsol, 3 runs (126 to 130 atoms): 1,454 to 7,788 s each on 32 vCPUs (AMD EPYC).", "r²SCAN+rVV10 force constants and dipole derivatives by finite differences in VASP, after a rough warm-up in PBEsol, 8 runs (126 to 130 atoms): 2,249 to 12,893 s each on 32 vCPUs (AMD EPYC).", "rev-vdW-DF2 relaxation in VASP, after a rough warm-up in PBEsol, 3 runs (126 to 130 atoms): 1,130 to 11,230 s each on 16 vCPUs (AMD EPYC).", "rev-vdW-DF2 force constants and dipole derivatives by finite differences in VASP, after a rough warm-up in PBEsol, 6 runs (126 to 130 atoms): 1,731 to 15,002 s each on 16 vCPUs (AMD EPYC, Intel Xeon).", "PBEsol relaxation in VASP, after a rough warm-up in PBEsol, 3 runs (126 to 130 atoms): 1,282 to 9,622 s each on 16 vCPUs (AMD EPYC).", "PBEsol force constants and dipole derivatives by finite differences in VASP, after a rough warm-up in PBEsol, 6 runs (126 to 130 atoms): 1,556 to 13,913 s each on 16 vCPUs (AMD EPYC).", "PBEsol Born charges by perturbation theory in VASP, after a rough warm-up in PBEsol, 2 runs (126 to 130 atoms): 9,593 to 9,924 s each on 16 vCPUs (AMD EPYC).", "PBEsol forces in two fields along the normal in VASP, after a rough warm-up in PBEsol, 2 runs (126 to 130 atoms): 695 to 1,229 s each on 16 vCPUs (AMD EPYC)."]}